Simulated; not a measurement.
{"formula": "Na3LiBe2H8", "space_group": "P-3m1", "property": "refractive index and optical absorption", "method": {"name": "r²SCAN by independent particles, moved to HSE06's gap, without excitons, local fields, phonons or spin–orbit coupling", "program": "dft", "known_error": "In our tests on 54 crystals with direct gaps over 1.2 eV, it missed the refractive index measured below the gap by 3% on average, while Abbe numbers were about a quarter too high, and absorption near the edge was often only half the measured."}, "notes": ["The remaining notes are on the crystal's structure and ground state.", "The gap in r²SCAN is typically 20 to 30% too narrow, by our tests."], "structure": {"cell": {"a": 4.971, "c": 6.362}, "sites": [["Na", "1a", 0, 0, 0], ["Na", "2d", "1/3", "2/3", 0.3287], ["Li", "1b", 0, 0, 0.5], ["Be", "2d", "1/3", "2/3", 0.7705], ["H", "2d", "1/3", "2/3", 0.9899], ["H", "6i", 0.1778, 0.8222, 0.6841]], "relaxed_in": "r²SCAN", "starting_structure": "a calculated one from the Alexandria database"}, "values": {"refractive_index_at_long_wavelengths": 1.69, "electronic_permittivity": 2.85, "refractive_index_at_589_nm": 1.72, "refractive_index_at_589_nm_by_polarisation": {"across c": 1.73, "along c": 1.71}, "birefringence_at_long_wavelengths": 0.022, "birefringence_at_589_nm": 0.024, "abbe_number": 30, "onset_of_direct_absorption_at_1_per_μm_eV": 6.35, "onset_above_band_gap_eV": 0.53, "onset_of_direct_absorption_at_10_per_μm_eV": 6.65, "direct_absorption_at_589_nm_per_μm": 0, "efficiency_of_an_ideal_solar_cell_0.5_μm_thick_by_direct_absorption_percent": 0.0}, "ground_state": {"method": "r²SCAN", "program": "dft", "energy_above_hull_meV_per_atom": 8, "magnetic_order": "none"}, "notes_on_the_results": {"notes": ["Every transition is moved up by 0.53 eV, which makes the least direct gap 6.22 eV, as in HSE06. The band gap in HSE06 is 5.82 eV, and without phonons nothing is absorbed between the two.", "The transition across r²SCAN's least direct gap, at M, is forbidden or nearly so: its Kane energy 2|p|²/m is under 0.01 eV. The first transition at that point whose mean Kane energy is 1 eV or more lies 0.85 eV higher.", "Some polarisation reaches 1 per μm at 6.30 eV, and at 6.54 eV all of them do, a spread of 0.24 eV. By axis, it is first reached at 6.54 eV across c and 6.30 eV along c.", "Up to 13 eV, the mean ε₂, smoothed by 0.1 eV, has a peak of 9.8 at 7.8 eV.", "The onsets share the error of HSE06's gap. In our tests on crystals other than halides to which it gave 4 to 6 eV, HSE06 missed 14 measured band gaps by 0.4 eV on average, nearly always too narrow, and 28 edges of absorption by as much, either way."]}, "run_times": {"this_property": ["HSE06 single point with band energies (14 atoms, 36 k-points, bands at 5 k-points): 8 s on 16 vCPUs (Intel Xeon).", "r²SCAN single point with independent-particle optics (14 atoms, 144 k-points, 58 bands, k·p interpolation between the k-points): 39 s on 4 vCPUs (Intel Xeon).", "r²SCAN single point with independent-particle optics (14 atoms, 144 k-points, 1 k-point for the optics, 25 empty bands): 7 s on 4 vCPUs (Intel Xeon).", "Together these used 5.2 vCPU-minutes."]}}